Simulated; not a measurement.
{"series": "MoO2Br2* → MoOBr2* + O*, on the clean faces of conductors", "what_changes": "the face", "about": "These values are gathered from the members' own records, and the series may have further members that aren't given here. A pair of members is compared in the methods that have both. The methods disagree on it if two put it in opposite orders, each by more than any stated margin, and it's otherwise too close to tell if one is within that margin. Signs are counted likewise. A percentage is null where the mean size is within the margin. Agreement between methods doesn't show that they're right.", "quantities": [{"quantity": "the reaction's energy, in eV", "methods_and_checks": ["Plane-wave PAW DFT. rev-vdW-DF2 made the structures and vibrations, from starts that learned potentials proposed, and r²SCAN+rVV10, optB88-vdW and RPBE are single points on those structures. optB88-vdW is close kin to rev-vdW-DF2, so their agreement shows little, and RPBE has no dispersion, so it binds large fragments too weakly. A star marks what is adsorbed. Each fragment is alone in its cell on a clean face, where a film that grows is crowded and rough. Energies are electronic, with no zero-point energy unless they say so. Against 9 binding energies of H, O and small molecules on Ru, Rh and Ir, derived from measurements, the mean absolute error was 0.33 eV (29% of the mean size) in rev-vdW-DF2, 0.49 (43%) in r²SCAN+rVV10, 0.33 (29%) in optB88-vdW and 0.29 (25%) in RPBE. In rev-vdW-DF2, all of them were too strong. RPBE's error is mostly that of NH₃ and two alkanes, which it binds too weakly or not at all. In rev-vdW-DF2, 7 differences between them of over 0.2 eV (0.61 on average) were 25% off, and 100% had the right sign. So rev-vdW-DF2 missed our pass mark (0.2 eV and 25%, with differences under 50% off and 85% right in sign). Trends between faces are barely tested. No measured case had a halogen, a precursor or a large ligand, or was on Mo or a compound. In all 26 whole reactions that were checked against tabulated enthalpies (of metal halides, carbonyls and RuO₄), all four methods put the way from the gaseous precursor to the film too far uphill, by a mean 1.6 to 1.9 eV a molecule (47% to 57% of the mean size). Their spread doesn't show this error, and how it's shared among the steps is unknown."], "members": [{"member": "Mo(110)", "rev-vdW-DF2": -0.08, "r²SCAN+rVV10": -0.15, "optB88-vdW": -0.09, "RPBE": -0.13}, {"member": "Mo(111)", "rev-vdW-DF2": 0.03, "r²SCAN+rVV10": 0.05, "optB88-vdW": -0.01, "RPBE": -0.03}, {"member": "Mo(321)", "note": "MoOBr2* has a pose 0.39 eV lower in rev-vdW-DF2 that counts as broken, though its Mo–Br distance is only 3.41 Å, so its energy depends on where a bond is taken to end.", "rev-vdW-DF2": -0.25, "r²SCAN+rVV10": -0.3, "optB88-vdW": -0.26, "RPBE": -0.27}, {"member": "Mo₃Si(110)", "rev-vdW-DF2": 0.08, "r²SCAN+rVV10": 0.15, "optB88-vdW": 0.08, "RPBE": 0.0}, {"member": "Mo₅Si₃(110)", "rev-vdW-DF2": -1.03, "r²SCAN+rVV10": -1.1, "optB88-vdW": -1.04, "RPBE": -1.03}, {"member": "hexagonal MoSi₂(10-11)", "rev-vdW-DF2": -0.51, "r²SCAN+rVV10": -0.44, "optB88-vdW": -0.56, "RPBE": -0.56}, {"member": "tetragonal MoSi₂(110)", "rev-vdW-DF2": -0.35, "r²SCAN+rVV10": -0.44, "optB88-vdW": -0.37, "RPBE": -0.14}, {"member": "tetragonal MoSi₂(112)", "rev-vdW-DF2": -0.57, "r²SCAN+rVV10": -0.82, "optB88-vdW": -0.5, "RPBE": -0.47}, {"member": "β-Mo₂N(001)", "rev-vdW-DF2": 1.3, "r²SCAN+rVV10": 1.44, "optB88-vdW": 1.3, "RPBE": 1.35}]}, {"quantity": "the barrier, as the rise from the reactants to the highest of them, the top and the products, in eV"}]}